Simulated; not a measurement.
{"formula": "BaZn2Ti2O7", "space_group": "Imm2", "property": "band gap", "method": {"name": "HSE06, without phonons or spin–orbit coupling, but for the values that name the coupling", "program": "dft"}, "notes": ["HSE06's band edges were sought on its k-mesh, at points where the ground state's bands lie at or near their edges, and where its own levels pointed to a narrower gap. So a place that symmetry doesn't fix is usually taken from those bands, and is only rough.", "Coordinates of k are in the reciprocal axes of the conventional cell."], "values": {"band_gap_eV": 4.05, "gap_type": "indirect", "valence_top_at": "near k = (0.46, 0, 0)", "conduction_bottom_at": "zone-boundary point k = (0, 1, 0)", "least_direct_gap_eV": 4.64, "least_direct_gap_at": "near k = (0.42, 0, 0)", "band_gap_with_spin_orbit_eV": 4.05}, "structure": {"cell": {"a": 3.765, "b": 16.279, "c": 4.946}, "sites": [["Ba", "2a", 0, 0, 0], ["Zn", "4d", 0, 0.2658, 0.4761], ["Ti", "4d", 0, 0.3856, 0.9916], ["O", "2b", 0, 0.5, 0.8976], ["O", "4d", 0, 0.1189, 0.4083], ["O", "4d", 0, 0.2683, 0.8793], ["O", "4d", 0, 0.3842, 0.352]], "relaxed_in": "r²SCAN", "starting_structure": "a calculated one from the Alexandria database"}, "ground_state": {"method": "r²SCAN", "program": "dft", "energy_above_hull_meV_per_atom": 59, "band_gap_eV": 2.82, "magnetic_order": "none"}, "notes_on_the_results": {"notes": ["Spin–orbit coupling doesn't change the gap in r²SCAN on this structure, and so is taken not to change HSE06's."], "on_the_method": {"known_error": "In our tests on 35 oxides of early transition metals to which it gave over 4 eV, HSE06's gap was always wider than the measured one, mostly an edge of absorption, by 1.0 eV on average."}}, "run_times": {"this_property": ["HSE06 single point with band energies (12 atoms, 64 k-points, bands at 8 k-points): 22 s on 16 vCPUs (AMD EPYC).", "r²SCAN+SOC single point with band energies (12 atoms, 64 k-points, with a search for the band edges over many further k-points): 21 s on 16 vCPUs (AMD EPYC).", "Together these used 11 vCPU-minutes.", "Of these, the runs added for a study of the band edges with spin–orbit coupling (methods run: r²SCAN+SOC) used 5.6 vCPU-minutes.", "A calculation may also rest on runs that weren't added for it."]}}